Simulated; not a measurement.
{"material": "amorphous Si₇₆Zr₂₄ oxynitride with 25% N", "nominal_atomic_percent": {"N": 16.0, "O": 48.0, "Si": 27.36, "Zr": 8.64}, "how_its_cells_were_made": "The learned potential PET-MAD-S 1.6 cooled 6 melts of about 100 atoms (starting temperature 3900 to 4200 K) at 86 to 93 K/ps, with its pressure corrected to DFT's, to 45% of their starting temperature, and then to 300 K in a few ps. VASP, in r²SCAN+rVV10 without spin, then relaxed each glass's atoms and volume at 0 K. Springs kept the hot anions from pairing. So fast a quench leaves more disorder than a real glass has, and the composition may really crystallise or unmix.", "cell": "Number 6 of 6. One cell's values scatter about the glass's.", "atoms_in_the_cell": {"N": 16, "O": 48, "Si": 27, "Zr": 9}, "structure": {"method": "A learned potential's quench, last relaxed in r²SCAN+rVV10 by our DFT code.", "cubic_cell_side_angstrom": 11.104, "positions_angstrom": {"N": [[8.0, 9.81, 1.65], [0.19, 6.86, 6.56], [4.6, 9.66, 11.06], [10.7, 5.75, 3.02], [6.97, 1.43, 7.57], [3.59, 5.13, 2.24], [10.0, 9.49, 6.09], [8.69, 7.41, 2.26], [8.69, 4.39, 3.0], [4.84, 6.73, 4.21], [3.68, 7.56, 6.86], [6.48, 7.48, 6.4], [0.18, 7.04, 9.59], [6.86, 0.39, 10.83], [11.01, 4.14, 5.15], [8.59, 1.67, 1.77]], "O": [[4.55, 3.8, 4.3], [4.3, 9.24, 5.22], [1.5, 1.89, 0.33], [9.42, 0.29, 10.95], [1.56, 9.08, 5.64], [2.31, 5.1, 6.38], [4.74, 0.11, 9.18], [2.11, 6.85, 3.68], [5.24, 1.49, 5.32], [7.19, 3.85, 0.98], [10.92, 8.11, 4.12], [8.77, 11.02, 4.19], [0.32, 9.48, 10.95], [8.86, 2.3, 5.78], [6.77, 5.6, 9.49], [3.02, 10.16, 7.46], [2.31, 9.86, 1.44], [5.58, 9.79, 7.47], [4.71, 5.18, 7.69], [11.1, 2.66, 2.63], [6.64, 2.58, 3.34], [9.03, 8.27, 10.71], [2.7, 8.16, 10.39], [3.76, 7.68, 1.76], [4.64, 5.96, 10.75], [0.44, 1.47, 4.94], [3.4, 2.47, 2.19], [2.09, 3.48, 4.07], [2.03, 5.81, 0.17], [6.66, 3.67, 5.82], [9.36, 5.43, 0.47], [10.86, 10.32, 2.31], [8.15, 3.91, 7.81], [9.37, 0.32, 7.77], [10.49, 9.24, 8.67], [0.66, 7.86, 1.72], [9.42, 2.74, 10.27], [4.27, 2.43, 8.09], [6.7, 7.5, 0.38], [4.22, 1.25, 0.23], [2.56, 6.08, 8.78], [5.76, 7.91, 9.06], [6.67, 2.93, 9.71], [3.55, 3.68, 10.96], [8.0, 9.17, 8.1], [8.85, 5.72, 5.32], [0.06, 4.82, 7.86], [9.01, 6.47, 8.1]], "Si": [[9.42, 9.8, 7.64], [3.03, 2.22, 0.65], [3.48, 5.2, 0.57], [0.63, 7.04, 3.12], [9.27, 5.82, 2.05], [10.63, 6.37, 8.11], [6.59, 8.56, 7.66], [5.77, 2.85, 4.66], [7.79, 3.1, 2.32], [8.06, 8.25, 0.95], [3.4, 8.86, 0.75], [8.1, 0.24, 0.92], [4.97, 7.68, 5.52], [9.78, 4.9, 4.23], [0.61, 2.88, 4.13], [0.74, 9.45, 1.39], [7.68, 2.74, 6.77], [1.8, 6.77, 10.01], [0.11, 8.36, 5.74], [3.04, 9.06, 6.24], [3.4, 3.72, 3.2], [3.67, 6.67, 3.09], [10.48, 8.49, 10.09], [3.32, 5.96, 7.34], [5.99, 6.77, 10.26], [5.2, 0.11, 10.76], [0.68, 5.14, 6.34]], "Zr": [[4.97, 3.79, 9.17], [5.12, 0.8, 7.17], [8.16, 4.33, 10.43], [4.09, 9.3, 8.97], [10.5, 1.83, 0.85], [9.89, 0.64, 5.61], [8.09, 1.32, 9.4], [7.65, 5.7, 6.81], [9.27, 9.38, 3.27]]}}, "density": {"method": "The volume that VASP's r²SCAN+rVV10 gave after the learned potential's quench.", "known_error": "It was 4% from the measured density (root mean square) in 45 oxide glasses and dense films.", "g_per_cm3": 3.12}, "thermal_conductivity": {"method": "Calculated by the harmonic theory of Allen and Feldman, in r²SCAN+rVV10 without spin, by our plane-wave PAW DFT code. That relaxed the cell's atoms again at its volume, to 0.003 eV/Å, and found its force constants by perturbation theory, at 500 eV and Γ. They were interpolated to 4×4×4 wavevectors, with the long-ranged forces of the Born charges. A mode's diffusivity sums its couplings to the others by the heat flux, and we gave that sum's delta function a Gaussian's standard deviation of 1.5 meV, which is four spacings of the lower half of the modes. The modes have Bose–Einstein statistics, and the structure is frozen at every temperature. Anharmonicity, the long free paths of sound waves, any electrons' heat and a film's interfaces are left out.", "known_error": "It usually reads low, and it failed its check on films. For about 55 bulk oxide glasses at room temperature, it gave a median 0.8 of the measured value, and 0.65 to 1.1 for eight in ten. About a quarter of those were measured as diffusivities, which we multiplied by our own heat capacities. For 19 oxide and nitride films the median was 0.8 too, but that range was 0.5 to 1.6, and it predicted the changes between one laboratory's films no better than assuming none. In–Zn and In–Ga–Zn oxides read 0.45 to 0.75, and no oxide of Hf or Zr could be checked. Other temperatures are nearly unchecked, and the cold values can be much lower still, as Si₃N₄'s was at 100 K.", "cautions": ["Some of these results are doubtful; see the notes after them."], "at_300_k_w_per_m_k": 0.793, "along_x_y_and_z_at_300_k_w_per_m_k": [0.8, 0.707, 0.872], "by_temperature_w_per_m_k": {"100 K": 0.386, "150 K": 0.539, "200 K": 0.65, "250 K": 0.731, "300 K": 0.793, "400 K": 0.878, "500 K": 0.931, "600 K": 0.965}, "notes_on_the_results": {"cautions": ["In this cell, some interpolated modes away from Γ are imaginary, and are left out."]}}, "dielectric_response": {"method": "Perturbation theory in r²SCAN+rVV10 by our DFT code, on a shifted 2×2×2 mesh, with the ions' part from the harmonic modes at Γ. One soft mode can dominate that part in a cell.", "known_error": "These weren't themselves checked against measurements. In 356 oxide cells both constants were a median 2% above those of a method in VASP, whose static constant erred by about 25% against measured oxides. That one was 1.6 to 1.8 times too high for five of nine films with much La or Zr, and only 0.4 to 0.6 of the four highest measured constants, those of Nb₂O₅, SrTa₂O₆, LaLuO₃ and a bismuth borate.", "electronic_dielectric_constant": 3.09, "static_dielectric_constant": 7.67, "mean_born_charges_e": {"N": -2.24, "O": -1.93, "Si": 3.3, "Zr": 4.38}}, "run_times": ["r²SCAN+rVV10 relaxation, perturbation theory with a field and Allen–Feldman sums in our DFT code (100 atoms): 539 s on 16 vCPUs (AMD EPYC)."]}